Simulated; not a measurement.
{"series": "recombinative desorption, as the cover of the other sites changes (reaction: H* + H* → H₂(g); crystal: Si; face: (001)-2×1; top layers: with its top layer of Ge; at the two atoms of one dimer (Ge–H and Ge–H))", "what_changes": "the cover of the other sites", "about": "These values are gathered from the members' own records, and the series may have further members that aren't given here. A pair of members is compared in the methods that have both. The methods disagree on it if two put it in opposite orders, each by more than any stated margin, and it's otherwise too close to tell if one is within that margin. Signs are counted likewise. A percentage is null where the mean size is within the margin. Agreement between methods doesn't show that they're right.", "quantities": [{"quantity": "the barrier from the lowest earlier minimum on the surface to the saddle, in eV", "methods_and_checks": [{"for": ["H"], "about": "Plane-wave PAW DFT on slabs in the DFT code, with no zero-point terms. A learned potential proposed the structures, r²SCAN+rVV10 converged them, and any other method is a single point on those. This sort of step missed our check against measurements. Against 6 measured barriers to the desorption of H₂ from Si, Ge and diamond, and of HCl and HBr from Ge, with zero-point terms added and the lowest of our mechanisms for each, r²SCAN+rVV10 was off by 0.33 eV on average (15% of their mean size), and too high in 4. On the same structures the error was 0.34 eV (15%) in HSE06-D3(BJ), 0.43 eV (19%) in rev-vdW-DF2, 0.49 eV (21%) in RPBE. Of 8 differences over 0.3 eV between those cases, r²SCAN+rVV10 had the right sign in 8, and was off by 0.63 eV (39%) on average. Most of the references rest on desorption peaks with an assumed prefactor, and are uncertain by about 15%. The largest misses, on diamond, are each for one mechanism. RPBE has no dispersion term, so can put a state that dispersion binds, as it does a large adsorbed molecule, far too high. The methods' agreement is therefore also counted without it. A value “on a cluster” is a hybrid's on the slab, corrected to the named method on a cluster that is cut from it, and so isn't independent of that hybrid's."}, {"for": ["none"], "about": "Plane-wave PAW DFT on slabs in the DFT code, with no zero-point terms. A learned potential proposed the structures, r²SCAN+rVV10 converged them, and any other method is a single point on those. This sort of step missed our check against measurements. Against 6 measured barriers to the desorption of H₂ from Si, Ge and diamond, and of HCl and HBr from Ge, with zero-point terms added and the lowest of our mechanisms for each, r²SCAN+rVV10 was off by 0.33 eV on average (15% of their mean size), and too high in 4. On the same structures the error was 0.34 eV (15%) in HSE06-D3(BJ), 0.43 eV (19%) in rev-vdW-DF2, 0.49 eV (21%) in RPBE. Of 8 differences over 0.3 eV between those cases, r²SCAN+rVV10 had the right sign in 8, and was off by 0.63 eV (39%) on average. Most of the references rest on desorption peaks with an assumed prefactor, and are uncertain by about 15%. The largest misses, on diamond, are each for one mechanism. RPBE has no dispersion term, so can put a state that dispersion binds, as it does a large adsorbed molecule, far too high. The methods' agreement is therefore also counted without it."}], "members": [{"member": "H", "r²SCAN+rVV10": 2.28, "CCSD(T) on a cluster": 2.55, "HSE06-D3(BJ)": 2.31, "rev-vdW-DF2": 2.05, "RPBE": 2.09, "ωB97M-V": 2.61}, {"member": "none", "note": "Its own record lists a doubt.", "r²SCAN+rVV10": 2.01, "HSE06-D3(BJ)": 2.02, "rev-vdW-DF2": 1.78, "RPBE": 1.81}], "agreement": {"margin": 0.03, "all methods but CCSD(T) on a cluster and RPBE": {"on_each_member's_sign": {"agree": 2, "disagree": 0}, "on_each_pair's_order": {"agree": 1, "disagree": 0}}, "all methods": {"on_each_member's_sign": {"agree": 2, "disagree": 0}, "on_each_pair's_order": {"agree": 1, "disagree": 0}}, "HSE06-D3(BJ) against r²SCAN+rVV10": {"on_each_member's_sign": {"agree": 2, "disagree": 0}, "on_each_pair's_order": {"agree": 1, "disagree": 0}, "mean_difference": 0.02, "mean_absolute_difference_as_percent_of_the_mean_size": 0.9, "mean_absolute_difference_in_changes_between_members_as_percent_of_their_mean_size": 7.4}, "rev-vdW-DF2 against r²SCAN+rVV10": {"on_each_member's_sign": {"agree": 2, "disagree": 0}, "on_each_pair's_order": {"agree": 1, "disagree": 0}, "mean_difference": -0.23, "mean_absolute_difference_as_percent_of_the_mean_size": 10.7, "mean_absolute_difference_in_changes_between_members_as_percent_of_their_mean_size": 0.0}, "RPBE against r²SCAN+rVV10": {"on_each_member's_sign": {"agree": 2, "disagree": 0}, "on_each_pair's_order": {"agree": 1, "disagree": 0}, "mean_difference": -0.195, "mean_absolute_difference_as_percent_of_the_mean_size": 9.1, "mean_absolute_difference_in_changes_between_members_as_percent_of_their_mean_size": 3.7}}}, {"quantity": "the largest rise on the whole way from the reactants to the products, any desorption included, in eV", "methods_and_checks": [{"for": ["H"], "about": "Plane-wave PAW DFT on slabs in the DFT code, with no zero-point terms. A learned potential proposed the structures, r²SCAN+rVV10 converged them, and any other method is a single point on those. This sort of step missed our check against measurements. Against 6 measured barriers to the desorption of H₂ from Si, Ge and diamond, and of HCl and HBr from Ge, with zero-point terms added and the lowest of our mechanisms for each, r²SCAN+rVV10 was off by 0.33 eV on average (15% of their mean size), and too high in 4. On the same structures the error was 0.34 eV (15%) in HSE06-D3(BJ), 0.43 eV (19%) in rev-vdW-DF2, 0.49 eV (21%) in RPBE. Of 8 differences over 0.3 eV between those cases, r²SCAN+rVV10 had the right sign in 8, and was off by 0.63 eV (39%) on average. Most of the references rest on desorption peaks with an assumed prefactor, and are uncertain by about 15%. The largest misses, on diamond, are each for one mechanism. RPBE has no dispersion term, so can put a state that dispersion binds, as it does a large adsorbed molecule, far too high. The methods' agreement is therefore also counted without it. A value “on a cluster” is a hybrid's on the slab, corrected to the named method on a cluster that is cut from it, and so isn't independent of that hybrid's."}, {"for": ["none"], "about": "Plane-wave PAW DFT on slabs in the DFT code, with no zero-point terms. A learned potential proposed the structures, r²SCAN+rVV10 converged them, and any other method is a single point on those. This sort of step missed our check against measurements. Against 6 measured barriers to the desorption of H₂ from Si, Ge and diamond, and of HCl and HBr from Ge, with zero-point terms added and the lowest of our mechanisms for each, r²SCAN+rVV10 was off by 0.33 eV on average (15% of their mean size), and too high in 4. On the same structures the error was 0.34 eV (15%) in HSE06-D3(BJ), 0.43 eV (19%) in rev-vdW-DF2, 0.49 eV (21%) in RPBE. Of 8 differences over 0.3 eV between those cases, r²SCAN+rVV10 had the right sign in 8, and was off by 0.63 eV (39%) on average. Most of the references rest on desorption peaks with an assumed prefactor, and are uncertain by about 15%. The largest misses, on diamond, are each for one mechanism. RPBE has no dispersion term, so can put a state that dispersion binds, as it does a large adsorbed molecule, far too high. The methods' agreement is therefore also counted without it."}], "members": [{"member": "H", "r²SCAN+rVV10": 2.28, "CCSD(T) on a cluster": 2.55, "HSE06-D3(BJ)": 2.31, "rev-vdW-DF2": 2.05, "RPBE": 2.09, "ωB97M-V": 2.61}, {"member": "none", "note": "Its own record lists a doubt.", "r²SCAN+rVV10": 2.01, "HSE06-D3(BJ)": 2.02, "rev-vdW-DF2": 1.78, "RPBE": 1.81}], "agreement": {"margin": 0.03, "all methods but CCSD(T) on a cluster and RPBE": {"on_each_member's_sign": {"agree": 2, "disagree": 0}, "on_each_pair's_order": {"agree": 1, "disagree": 0}}, "all methods": {"on_each_member's_sign": {"agree": 2, "disagree": 0}, "on_each_pair's_order": {"agree": 1, "disagree": 0}}, "HSE06-D3(BJ) against r²SCAN+rVV10": {"on_each_member's_sign": {"agree": 2, "disagree": 0}, "on_each_pair's_order": {"agree": 1, "disagree": 0}, "mean_difference": 0.02, "mean_absolute_difference_as_percent_of_the_mean_size": 0.9, "mean_absolute_difference_in_changes_between_members_as_percent_of_their_mean_size": 7.4}, "rev-vdW-DF2 against r²SCAN+rVV10": {"on_each_member's_sign": {"agree": 2, "disagree": 0}, "on_each_pair's_order": {"agree": 1, "disagree": 0}, "mean_difference": -0.23, "mean_absolute_difference_as_percent_of_the_mean_size": 10.7, "mean_absolute_difference_in_changes_between_members_as_percent_of_their_mean_size": 0.0}, "RPBE against r²SCAN+rVV10": {"on_each_member's_sign": {"agree": 2, "disagree": 0}, "on_each_pair's_order": {"agree": 1, "disagree": 0}, "mean_difference": -0.195, "mean_absolute_difference_as_percent_of_the_mean_size": 9.1, "mean_absolute_difference_in_changes_between_members_as_percent_of_their_mean_size": 3.7}}}, {"quantity": "the reaction energy, in eV", "methods_and_checks": [{"for": ["H"], "about": "Plane-wave PAW DFT on slabs in the DFT code, with no zero-point terms. A learned potential proposed the structures, r²SCAN+rVV10 converged them, and any other method is a single point on those. This sort of step missed our check against measurements. Against 6 measured barriers to the desorption of H₂ from Si, Ge and diamond, and of HCl and HBr from Ge, with zero-point terms added and the lowest of our mechanisms for each, r²SCAN+rVV10 was off by 0.33 eV on average (15% of their mean size), and too high in 4. On the same structures the error was 0.34 eV (15%) in HSE06-D3(BJ), 0.43 eV (19%) in rev-vdW-DF2, 0.49 eV (21%) in RPBE. Of 8 differences over 0.3 eV between those cases, r²SCAN+rVV10 had the right sign in 8, and was off by 0.63 eV (39%) on average. Most of the references rest on desorption peaks with an assumed prefactor, and are uncertain by about 15%. The largest misses, on diamond, are each for one mechanism. RPBE has no dispersion term, so can put a state that dispersion binds, as it does a large adsorbed molecule, far too high. The methods' agreement is therefore also counted without it. A value “on a cluster” is a hybrid's on the slab, corrected to the named method on a cluster that is cut from it, and so isn't independent of that hybrid's."}, {"for": ["none"], "about": "Plane-wave PAW DFT on slabs in the DFT code, with no zero-point terms. A learned potential proposed the structures, r²SCAN+rVV10 converged them, and any other method is a single point on those. This sort of step missed our check against measurements. Against 6 measured barriers to the desorption of H₂ from Si, Ge and diamond, and of HCl and HBr from Ge, with zero-point terms added and the lowest of our mechanisms for each, r²SCAN+rVV10 was off by 0.33 eV on average (15% of their mean size), and too high in 4. On the same structures the error was 0.34 eV (15%) in HSE06-D3(BJ), 0.43 eV (19%) in rev-vdW-DF2, 0.49 eV (21%) in RPBE. Of 8 differences over 0.3 eV between those cases, r²SCAN+rVV10 had the right sign in 8, and was off by 0.63 eV (39%) on average. Most of the references rest on desorption peaks with an assumed prefactor, and are uncertain by about 15%. The largest misses, on diamond, are each for one mechanism. RPBE has no dispersion term, so can put a state that dispersion binds, as it does a large adsorbed molecule, far too high. The methods' agreement is therefore also counted without it."}], "members": [{"member": "H", "r²SCAN+rVV10": 1.53, "CCSD(T) on a cluster": 1.6, "HSE06-D3(BJ)": 1.53, "rev-vdW-DF2": 1.15, "RPBE": 1.01, "ωB97M-V": 1.68}, {"member": "none", "note": "Its own record lists a doubt.", "r²SCAN+rVV10": 1.27, "HSE06-D3(BJ)": 1.26, "rev-vdW-DF2": 0.92, "RPBE": 0.76}], "agreement": {"margin": 0.03, "all methods but CCSD(T) on a cluster and RPBE": {"on_each_member's_sign": {"agree": 2, "disagree": 0}, "on_each_pair's_order": {"agree": 1, "disagree": 0}}, "all methods": {"on_each_member's_sign": {"agree": 2, "disagree": 0}, "on_each_pair's_order": {"agree": 1, "disagree": 0}}, "HSE06-D3(BJ) against r²SCAN+rVV10": {"on_each_member's_sign": {"agree": 2, "disagree": 0}, "on_each_pair's_order": {"agree": 1, "disagree": 0}, "mean_difference": -0.005, "mean_absolute_difference_as_percent_of_the_mean_size": 0.4, "mean_absolute_difference_in_changes_between_members_as_percent_of_their_mean_size": 3.8}, "rev-vdW-DF2 against r²SCAN+rVV10": {"on_each_member's_sign": {"agree": 2, "disagree": 0}, "on_each_pair's_order": {"agree": 1, "disagree": 0}, "mean_difference": -0.365, "mean_absolute_difference_as_percent_of_the_mean_size": 26.1, "mean_absolute_difference_in_changes_between_members_as_percent_of_their_mean_size": 11.5}, "RPBE against r²SCAN+rVV10": {"on_each_member's_sign": {"agree": 2, "disagree": 0}, "on_each_pair's_order": {"agree": 1, "disagree": 0}, "mean_difference": -0.515, "mean_absolute_difference_as_percent_of_the_mean_size": 36.8, "mean_absolute_difference_in_changes_between_members_as_percent_of_their_mean_size": 3.8}}}]}